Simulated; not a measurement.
{"formula": "SrThBr6", "space_group": "C2/m", "property": "spin–orbit splittings at the band edges", "method": {"name": "r²SCAN with spin–orbit coupling", "program": "dft", "known_error": "In our tests on 11 semiconductors with no atom heavier than tellurium, r²SCAN's split-off energies were typically 5% under the measured ones (in Carrier and Wei, arXiv:cond-mat/0403409), while its gaps are usually too narrow, and its spin splittings have had only one test against measurement (Sakano et al., arXiv:1205.3005)."}, "notes": ["The bands, and so the gap, were made self-consistent with spin–orbit coupling, with no atom moved.", "The crystal has an inversion, which with time reversal keeps every level twofold, so no band's spins are split.", "Coordinates of k are in the reciprocal axes of the conventional cell.", "The remaining notes are on the crystal's structure and ground state.", "The gap of a halide in r²SCAN+rVV10 is typically 25 to 35% too narrow, by our tests.", "With spin–orbit coupling a gap in r²SCAN+rVV10 is usually too narrow, so it needn't be nearer the real one than the gap without."], "values": {"r²SCAN_gap_without_the_coupling_eV": 4.3, "r²SCAN_gap_with_the_coupling_eV": 4.17, "valence_top_at": "near k = (0.08, 0, 0.42)", "conduction_bottom_at": "zone-boundary point k = (0, 1, 0.5)", "valence_spin_splitting_meV": 0, "valence_spin_splitting_coefficient_α_eV_Å": 0, "conduction_spin_splitting_meV": 0, "conduction_spin_splitting_coefficient_α_eV_Å": 0}, "structure": {"cell": {"a": 7.339, "b": 11.673, "c": 7.272, "beta": 106.02}, "sites": [["Sr", "2a", 0, 0, 0], ["Th", "2d", 0, 0.5, 0.5], ["Br", "4i", 0.2409, 0, 0.7238], ["Br", "8j", 0.2243, 0.3319, 0.7454]], "relaxed_in": "r²SCAN+rVV10", "starting_structure": "a calculated one from the Alexandria database"}, "ground_state": {"method": "r²SCAN+rVV10", "program": "dft", "energy_above_hull_meV_per_atom": 69, "magnetic_order": "none"}, "notes_on_the_results": {"notes": ["Without the coupling, neither edge is a threefold level that lies clear of the other bands, so no split-off energy is given.", "The remaining notes are on the crystal's structure and ground state.", "Another structure of this formula, one from the Materials Project in space group Pmma, lies 36 meV per atom below the crystal."]}, "run_times": {"this_property": ["r²SCAN single point, 2 runs (8 atoms): 7 s (30 k-points) and 17 s (150 k-points) on 4 vCPUs (Intel Xeon).", "r²SCAN single point with band energies, 3 runs (8 atoms, 30 k-points): from 18 s (bands at 56 k-points) to 22 s (bands at 79 k-points) on 4 vCPUs (Intel Xeon), summing to 59 s.", "r²SCAN+SOC single point with band energies (8 atoms, 30 k-points, with a search for the band edges over many further k-points): 19 s on 16 vCPUs (Intel Xeon).", "Together these used 11 vCPU-minutes."]}}